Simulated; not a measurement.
{"formula": "AlHf3N2", "space_group": "P6_3/mmc", "property": "plasma frequency and Fermi velocity", "method": {"name": "r²SCAN", "program": "The DFT code and BoltzTraP2 26.3.1", "known_error": "In our tests on 28 metals, its plasma frequencies missed the measured ones by 13% in the median and were mostly too high, most of all in the magnets Fe and FeSn, at 1.7 and 2.6 times the measured."}, "notes": ["BoltzTraP2 interpolated the bands from 4704 irreducible k-points. The sums over the Fermi surface are at 300 K, without spin–orbit coupling. The plasma frequency is Drude's, unscreened. All electrons are taken to have one mean free path λ, which isn't calculated. Correlations that make electrons heavier are left out."], "values": {"plasma_frequency_eV": 2.94, "rms_fermi_velocity_1e5_m_per_s": 4.07, "resistivity_times_mean_free_path_1e-16_ohm_m2": 24.7, "lowest_plasma_frequency_eV": 2.68, "highest_plasma_frequency_eV": 3.06, "resistivity_times_mean_free_path_along_best_axis_1e-16_ohm_m2": 21.4, "resistivity_times_mean_free_path_along_worst_axis_1e-16_ohm_m2": 35.6}, "structure": {"cell": {"a": 3.17, "c": 19.639}, "sites": [["Al", "2b", 0, 0, 0.25], ["Hf", "2a", 0, 0, 0], ["Hf", "4f", "1/3", "2/3", 0.1344], ["N", "4f", "1/3", "2/3", 0.5654]], "relaxed_in": "r²SCAN", "starting_structure": "a calculated one, made by putting other elements into a structure from the Materials Project or the Crystallography Open Database and relaxing it with the learned potential PET-OMat"}, "ground_state": {"method": "r²SCAN", "program": "dft", "energy_above_hull_meV_per_atom": 31, "magnetic_order": "none"}, "notes_on_the_results": {"notes": ["The plasma frequency is 3.06 eV in the ab plane and 2.68 along c, with a root mean square of 2.94. On their own k-mesh, these sums have 0.28 states per eV and atom at the Fermi level.", "The resistivity times λ is 21.4 × 10⁻¹⁶ Ω m² in the ab plane and 35.6 along c, with a harmonic mean of 24.7."]}, "run_times": {"this_property": ["r²SCAN single point with band energies (12 atoms, 288 k-points, bands at 54 k-points): 26 s on 4 vCPUs (AMD EPYC).", "r²SCAN single point with band energies, 12 runs (12 atoms, 288 k-points): from 12 s (bands at 144 k-points) to 57 s (bands at 1,568 k-points) on 16 vCPUs (AMD EPYC), summing to 5.7 min.", "BoltzTraP2, band interpolation and Boltzmann transport, 5 runs (12 atoms): from 4 s (5 bands, 54 irreducible k-points) to 29 s (6 bands, 1,800 irreducible k-points) on 4 vCPUs (AMD EPYC), summing to 47 s.", "BoltzTraP2, band interpolation and Boltzmann transport (12 atoms, 6 bands, 4,704 irreducible k-points): 2.7 min on 32 vCPUs (AMD EPYC).", "Together these used 3.0 vCPU-hours."]}}